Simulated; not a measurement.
{"material": "Bi(0001) on B-ended ScB₂(0001) (aluminium diboride structure)", "family": "metal films on borides", "design": {"metal": "Bi(0001)", "substrate": "ScB2(0001):B"}, "interface": "Bi(0001) on B-ended ScB₂(0001) (aluminium diboride structure)", "metal_structure": "α-arsenic", "model": "A clean film on a clean face, at 0 K. It is strained to a common cell with at least six of its atoms to a layer, and never to a smaller one or a multiple of that, even where the two lattices match, so it usually meets the face at many different sites. The work of adhesion is the work to part them, or twice the metal's surface energy if that is less. The contact angle follows from it by the Young–Dupré equation.", "method": "r²SCAN+rVV10 with PAW at 450 eV, in the DFT code. The learned potential PET-MAD searched for the face's reconstruction and the film's placing, and DFT relaxed the lowest that it found, with the ceramic's lower half held and the film's outer layers rigid. There is no dipole correction. The metal's surface energy is for the film's own strain, by r²SCAN+rVV10, with its own PAW datasets and a smooth cutoff centred on 330 eV. The crystal was strained in the plane as the film is, and its planes' spacing was relaxed. A slab of eight such planes, with one cell in the plane and so no room to reconstruct, was relaxed, and counted from that crystal. With no strain that method gives 0.31 J/m², against 0.31 at 450 eV in the DFT code. Each material's crystal, the ceramic's surface energy and an insulator's band edges were calculated once beforehand, and aren't among this design's timed runs. The crystals and edges are from the DFT code, and a surface energy whose method isn't given above is from the DFT code.", "check_against_measurements": {"summary": "The work of adhesion was compared with published wetting, mostly read at second hand (Samsonov 1973, Passerone 2006 and 2007, and others). Nearly all is of liquid drops, whose works were divided by 0.78, the median ratio of the liquids' measured tensions to the calculated surface energies. On 18 pairs, changes were 1.21 J/m² off, against 1.36 for predicting none. All 18 were calculated to wet fully, though 13 were measured at over 90°, perhaps on oxidised faces. Each value is then twice the metal's surface energy, whatever the substrate. With one disputed pair, Cu on TiB₂, the method is no better than predicting no change. The height is unchecked. Those pairs are all on TiB₂, ZrB₂ and HfB₂, so the other borides are unchecked, as are films of Sb, Bi and compounds.", "properties": {"work of adhesion": {"bar": "missed, with an error in a change of 1.21 J/m² where at most 0.45 was allowed, and 55% of signs right where 80% were needed", "least_change_taken_as_resolved": "1.3 J/m²"}}}, "warnings": ["This face's ending names its highest atoms, or an ionic crystal's highest cation, which needn't make up its whole outer plane.", "There is no spin–orbit coupling, which weakens the bonds of metallic bismuth, and lowers the conduction edge of a compound of lead or bismuth."], "caution": "Some of these results are doubtful; see the notes after them.", "work_of_adhesion_J_per_m2": 0.46, "work_to_part_J_per_m2": 1.45, "work_to_part_before_sides_relax_J_per_m2": 2.73, "work_to_part_by_PET_MAD_J_per_m2": 1.11, "given_back_as_sides_relax_J_per_m2": {"film": 1.19, "ceramic": 0.09}, "contact_angle_degrees": 0, "metal_surface_energy_J_per_m2": 0.23, "ceramic_surface_energy_mean_of_both_faces_J_per_m2": 3.67, "first_layer_above_highest_ceramic_atom_angstrom": 2.02, "first_layer_to_nearest_ceramic_atom": {"Bi–B": {"least_angstrom": 2.38, "mean_angstrom": 2.41, "film_atoms": 7, "film_atoms_near_the_least": 7, "near_means_within_angstrom": 0.35}, "Bi–Sc": {"least_angstrom": 3.51, "mean_angstrom": 3.84, "film_atoms": 7, "film_atoms_near_the_least": 2, "near_means_within_angstrom": 0.35}}, "in_the_top_angstrom_of_a_cell_of_the_bare_face": "2 B", "area_angstrom2": 111.0, "film_principal_strains": [-0.0536, -0.0536], "angle_as_laid_between_film_shortest_in_plane_bond_and_face_shortest_repeat_degrees": 5.2, "k_mesh": [3, 3, 1], "crystals": ["ScB₂ is indexed in P6/mmm, with a = 3.139 Å, c = 3.518 Å, as DFT relaxed it. It started from the Crystallography Open Database's entry 1510831, which PET-MAD relaxed first.", "Bi is indexed in R-3m, with a = 4.521 Å, c = 12.034 Å, as DFT relaxed it. It started from the Crystallography Open Database's entry 9009658, which PET-MAD relaxed first."], "structure_relaxed_by_PET_MAD": {"cell_angstrom": [[-10.988, 2.719, 0.0], [-7.849, -8.156, 0.0], [0.0, 0.0, 33.146]], "elements": ["B", "B", "B", "B", "B", "B", "B", "B", "B", "B", "B", "B", "B", "B", "B", "B", "B", "B", "B", "B", "B", "B", "B", "B", "B", "B", "Sc", "Sc", "Sc", "Sc", "Sc", "Sc", "Sc", "Sc", "Sc", "Sc", "Sc", "Sc", "Sc", "B", "B", "B", "B", "B", "B", "B", "B", "B", "B", "B", "B", "B", "B", "B", "B", "B", "B", "B", "B", "B", "B", "B", "B", "B", "B", "Sc", "Sc", "Sc", "Sc", "Sc", "Sc", "Sc", "Sc", "Sc", "Sc", "Sc", "Sc", "Sc", "B", "B", "B", "B", "B", "B", "B", "B", "B", "B", "B", "B", "B", "B", "B", "B", "B", "B", "B", "B", "B", "B", "B", "B", "B", "B", "Sc", "Sc", "Sc", "Sc", "Sc", "Sc", "Sc", "Sc", "Sc", "Sc", "Sc", "Sc", "Sc", "Bi", "Bi", "Bi", "Bi", "Bi", "Bi", "Bi", "Bi", "Bi", "Bi", "Bi", "Bi", "Bi", "Bi", "Bi", "Bi", "Bi", "Bi", "Bi", "Bi", "Bi", "Bi", "Bi", "Bi", "Bi", "Bi", "Bi", "Bi", "Bi", "Bi", "Bi", "Bi", "Bi", "Bi", "Bi", "Bi", "Bi", "Bi", "Bi", "Bi", "Bi", "Bi"], "positions_angstrom": [[-7.85, 0.903, 14.33], [-14.095, -4.513, 14.236], [-12.556, -1.848, 14.236], [-4.713, 0.901, 14.321], [-11.019, -4.515, 14.237], [-9.411, -1.816, 14.327], [-9.412, -7.241, 14.224], [-7.843, -4.535, 14.332], [-6.278, -1.814, 14.234], [-17.258, -4.539, 14.221], [-4.706, -4.525, 14.321], [-3.139, -1.808, 14.328], [-10.998, 0.906, 14.228], [-14.113, -6.352, 14.308], [-12.558, -3.625, 14.273], [-10.988, -0.899, 14.29], [-10.98, -6.348, 14.288], [-9.42, -3.611, 14.311], [-7.816, -0.925, 14.203], [-7.835, -6.345, 14.221], [-6.278, -3.587, 14.201], [-4.741, -0.925, 14.201], [-15.703, -3.628, 14.286], [-14.138, -0.914, 14.308], [-1.574, -0.892, 14.223], [-9.426, 1.804, 14.225], [-15.689, -5.446, 12.569], [-14.144, -2.714, 12.58], [-12.568, -0.001, 12.569], [-12.552, -5.455, 12.581], [-10.975, -2.704, 12.582], [-9.42, -0.006, 12.562], [-9.413, -5.425, 12.57], [-7.863, -2.733, 12.566], [-6.284, 0.02, 12.566], [-6.272, -5.436, 12.559], [-4.688, -2.724, 12.564], [-3.143, 0.006, 12.559], [-7.847, -8.155, 12.503], [-7.848, 0.902, 10.764], [-14.123, -4.533, 10.769], [-12.556, -1.817, 10.769], [-4.707, 0.904, 10.766], [-10.988, -4.531, 10.77], [-9.417, -1.814, 10.767], [-9.419, -7.248, 10.757], [-7.845, -4.533, 10.764], [-6.277, -1.815, 10.774], [-17.26, -4.533, 10.757], [-4.707, -4.534, 10.766], [-3.138, -1.813, 10.764], [-10.988, 0.9, 10.758], [-14.125, -6.344, 10.767], [-12.557, -3.627, 10.778], [-10.99, -0.909, 10.768], [-10.987, -6.343, 10.767], [-9.42, -3.626, 10.768], [-7.846, -0.91, 10.765], [-7.847, -6.341, 10.758], [-6.277, -3.624, 10.765], [-4.71, -0.908, 10.764], [-15.694, -3.628, 10.767], [-14.126, -0.91, 10.767], [-1.573, -0.908, 10.758], [-9.414, 1.808, 10.758], [-15.697, -5.438, 9.002], [-14.127, -2.719, 9.002], [-12.558, 0.0, 9.002], [-12.558, -5.438, 9.002], [-10.988, -2.719, 9.002], [-9.418, 0.0, 9.002], [-9.418, -5.438, 9.002], [-7.849, -2.719, 9.002], [-6.279, 0.0, 9.002], [-6.279, -5.438, 9.002], [-4.709, -2.719, 9.002], [-3.139, 0.0, 9.002], [0.0, 0.0, 9.002], [-7.848, 0.907, 7.219], [-14.127, -4.531, 7.219], [-12.557, -1.812, 7.219], [-4.709, 0.907, 7.219], [-10.988, -4.531, 7.219], [-9.418, -1.812, 7.219], [-9.418, -7.25, 7.219], [-7.848, -4.531, 7.219], [-6.278, -1.812, 7.219], [-17.266, -4.531, 7.219], [-4.709, -4.531, 7.219], [-3.139, -1.812, 7.219], [-10.988, 0.907, 7.219], [-14.128, -6.344, 7.218], [-12.558, -3.625, 7.218], [-10.989, -0.907, 7.218], [-10.989, -6.344, 7.218], [-9.419, -3.625, 7.218], [-7.849, -0.907, 7.218], [-7.849, -6.344, 7.218], [-6.279, -3.625, 7.218], [-4.71, -0.907, 7.218], [-15.698, -3.625, 7.218], [-14.128, -0.907, 7.218], [-1.57, -0.907, 7.218], [-9.419, 1.812, 7.218], [-15.697, -5.438, 5.5], [-14.127, -2.719, 5.5], [-12.558, -0.0, 5.5], [-12.558, -5.438, 5.5], [-10.988, -2.719, 5.5], [-9.418, -0.0, 5.5], [-9.418, -5.438, 5.5], [-7.849, -2.719, 5.5], [-6.279, -0.0, 5.5], [-6.279, -5.438, 5.5], [-4.709, -2.719, 5.5], [-3.139, -0.0, 5.5], [-10.988, 2.718, 5.5], [-14.935, -5.151, 16.375], [-18.833, -5.436, 16.085], [-20.52, -8.947, 16.363], [-22.842, -5.799, 16.38], [-24.991, -9.936, 16.386], [-27.496, -6.014, 16.387], [-21.037, -2.196, 16.375], [-21.974, -10.886, 18.559], [-18.831, -3.64, 19.261], [-20.242, -6.297, 19.275], [-23.555, -2.665, 18.577], [-25.109, -7.252, 17.934], [-17.23, -6.176, 19.274], [-29.87, -8.144, 18.539], [-12.46, -3.442, 22.022], [-16.721, -3.831, 22.022], [-18.515, -7.715, 22.022], [-20.981, -4.219, 22.022], [-22.775, -8.103, 22.022], [-25.242, -4.608, 22.022], [-27.036, -8.492, 22.022], [-14.478, -4.867, 23.635], [-18.739, -5.255, 23.635], [-20.533, -9.139, 23.635], [-23.0, -5.643, 23.635], [-24.794, -9.527, 23.635], [-27.26, -6.032, 23.635], [-21.206, -1.759, 23.635], [-22.551, -10.563, 26.034], [-18.963, -2.795, 26.034], [-20.757, -6.679, 26.034], [-23.224, -3.184, 26.034], [-25.018, -7.068, 26.034], [-16.496, -6.291, 26.034], [-29.278, -7.456, 26.034], [-12.46, -3.442, 27.646], [-16.721, -3.831, 27.646], [-18.515, -7.715, 27.646], [-20.981, -4.219, 27.646], [-22.775, -8.103, 27.646], [-25.242, -4.608, 27.646], [-27.036, -8.492, 27.646]]}, "structure_relaxed_by_DFT": {"cell_angstrom": [[-10.988, 2.719, 0.0], [-7.849, -8.156, 0.0], [0.0, 0.0, 33.146]], "elements": ["B", "B", "B", "B", "B", "B", "B", "B", "B", "B", "B", "B", "B", "B", "B", "B", "B", "B", "B", "B", "B", "B", "B", "B", "B", "B", "Sc", "Sc", "Sc", "Sc", "Sc", "Sc", "Sc", "Sc", "Sc", "Sc", "Sc", "Sc", "Sc", "B", "B", "B", "B", "B", "B", "B", "B", "B", "B", "B", "B", "B", "B", "B", "B", "B", "B", "B", "B", "B", "B", "B", "B", "B", "B", "Sc", "Sc", "Sc", "Sc", "Sc", "Sc", "Sc", "Sc", "Sc", "Sc", "Sc", "Sc", "Sc", "B", "B", "B", "B", "B", "B", "B", "B", "B", "B", "B", "B", "B", "B", "B", "B", "B", "B", "B", "B", "B", "B", "B", "B", "B", "B", "Sc", "Sc", "Sc", "Sc", "Sc", "Sc", "Sc", "Sc", "Sc", "Sc", "Sc", "Sc", "Sc", "Bi", "Bi", "Bi", "Bi", "Bi", "Bi", "Bi", "Bi", "Bi", "Bi", "Bi", "Bi", "Bi", "Bi", "Bi", "Bi", "Bi", "Bi", "Bi", "Bi", "Bi", "Bi", "Bi", "Bi", "Bi", "Bi", "Bi", "Bi", "Bi", "Bi", "Bi", "Bi", "Bi", "Bi", "Bi", "Bi", "Bi", "Bi", "Bi", "Bi", "Bi", "Bi"], "positions_angstrom": [[-7.838, 0.897, 14.256], [-14.098, -4.499, 14.167], [-12.546, -1.85, 14.163], [-4.711, 0.905, 14.242], [-11.027, -4.52, 14.167], [-9.412, -1.81, 14.243], [-9.419, -7.243, 14.171], [-7.843, -4.516, 14.256], [-6.277, -1.811, 14.14], [-17.258, -4.531, 14.173], [-4.708, -4.526, 14.241], [-3.152, -1.812, 14.254], [-10.992, 0.904, 14.171], [-14.117, -6.348, 14.228], [-12.557, -3.623, 14.176], [-10.982, -0.912, 14.223], [-10.996, -6.342, 14.222], [-9.416, -3.611, 14.224], [-7.81, -0.919, 14.138], [-7.838, -6.341, 14.173], [-6.285, -3.584, 14.139], [-4.738, -0.93, 14.139], [-15.692, -3.615, 14.223], [-14.135, -0.911, 14.224], [-1.575, -0.897, 14.17], [-9.42, 1.806, 14.173], [-15.692, -5.442, 12.541], [-14.141, -2.706, 12.541], [-12.563, 0.002, 12.538], [-12.56, -5.454, 12.542], [-10.969, -2.711, 12.543], [-9.419, 0.001, 12.529], [-9.414, -5.431, 12.54], [-7.862, -2.726, 12.53], [-6.277, 0.018, 12.53], [-6.276, -5.437, 12.529], [-4.694, -2.726, 12.53], [-3.138, 0.003, 12.527], [-7.847, -8.154, 12.483], [-7.848, 0.907, 10.755], [-14.127, -4.528, 10.756], [-12.555, -1.813, 10.755], [-4.707, 0.907, 10.755], [-10.989, -4.532, 10.755], [-9.418, -1.81, 10.755], [-9.418, -7.248, 10.751], [-7.848, -4.531, 10.755], [-6.278, -1.812, 10.764], [-17.265, -4.53, 10.751], [-4.71, -4.532, 10.755], [-3.139, -1.811, 10.754], [-10.988, 0.906, 10.751], [-14.127, -6.341, 10.762], [-12.557, -3.624, 10.768], [-10.988, -0.907, 10.758], [-10.988, -6.341, 10.758], [-9.419, -3.625, 10.761], [-7.847, -0.904, 10.75], [-7.848, -6.342, 10.752], [-6.28, -3.624, 10.75], [-4.708, -0.907, 10.75], [-15.695, -3.625, 10.758], [-14.125, -0.906, 10.761], [-1.57, -0.906, 10.752], [-9.417, 1.813, 10.752], [-15.697, -5.438, 9.002], [-14.127, -2.719, 9.002], [-12.558, 0.0, 9.002], [-12.558, -5.438, 9.002], [-10.988, -2.719, 9.002], [-9.418, 0.0, 9.002], [-9.418, -5.438, 9.002], [-7.849, -2.719, 9.002], [-6.279, 0.0, 9.002], [-6.279, -5.438, 9.002], [-4.709, -2.719, 9.002], [-3.139, 0.0, 9.002], [0.0, 0.0, 9.002], [-7.848, 0.907, 7.219], [-14.127, -4.531, 7.219], [-12.557, -1.812, 7.219], [-4.709, 0.907, 7.219], [-10.988, -4.531, 7.219], [-9.418, -1.812, 7.219], [-9.418, -7.25, 7.219], [-7.848, -4.531, 7.219], [-6.278, -1.812, 7.219], [-17.266, -4.531, 7.219], [-4.709, -4.531, 7.219], [-3.139, -1.812, 7.219], [-10.988, 0.907, 7.219], [-14.128, -6.344, 7.218], [-12.558, -3.625, 7.218], [-10.989, -0.907, 7.218], [-10.989, -6.344, 7.218], [-9.419, -3.625, 7.218], [-7.849, -0.907, 7.218], [-7.849, -6.344, 7.218], [-6.279, -3.625, 7.218], [-4.71, -0.907, 7.218], [-15.698, -3.625, 7.218], [-14.128, -0.907, 7.218], [-1.57, -0.907, 7.218], [-9.419, 1.812, 7.218], [-15.697, -5.438, 5.5], [-14.127, -2.719, 5.5], [-12.558, -0.0, 5.5], [-12.558, -5.438, 5.5], [-10.988, -2.719, 5.5], [-9.418, -0.0, 5.5], [-9.418, -5.438, 5.5], [-7.849, -2.719, 5.5], [-6.279, -0.0, 5.5], [-6.279, -5.438, 5.5], [-4.709, -2.719, 5.5], [-3.139, -0.0, 5.5], [-10.988, 2.718, 5.5], [-14.849, -5.182, 16.325], [-18.832, -5.434, 15.993], [-20.593, -8.959, 16.3], [-22.842, -5.768, 16.327], [-24.96, -9.935, 16.332], [-27.508, -6.01, 16.33], [-21.003, -2.119, 16.307], [-21.947, -10.873, 18.522], [-18.899, -3.627, 19.002], [-20.28, -6.353, 19.015], [-23.528, -2.664, 18.57], [-25.103, -7.238, 17.881], [-17.207, -6.153, 18.991], [-29.824, -8.143, 18.479], [-12.469, -3.452, 21.683], [-16.729, -3.84, 21.683], [-18.523, -7.724, 21.683], [-20.99, -4.228, 21.683], [-22.784, -8.112, 21.683], [-25.251, -4.617, 21.683], [-27.045, -8.501, 21.683], [-14.487, -4.876, 23.296], [-18.748, -5.264, 23.296], [-20.542, -9.148, 23.296], [-23.008, -5.652, 23.296], [-24.802, -9.536, 23.296], [-27.269, -6.041, 23.296], [-21.214, -1.768, 23.296], [-22.56, -10.572, 25.694], [-18.972, -2.804, 25.694], [-20.766, -6.688, 25.694], [-23.232, -3.193, 25.694], [-25.026, -7.077, 25.694], [-16.505, -6.3, 25.694], [-29.287, -7.465, 25.694], [-12.469, -3.452, 27.307], [-16.729, -3.84, 27.307], [-18.523, -7.724, 27.307], [-20.99, -4.228, 27.307], [-22.784, -8.112, 27.307], [-25.251, -4.617, 27.307], [-27.045, -8.501, 27.307]]}, "work_of_adhesion_is_capped": "The calculated work to part is larger than the metal's own work of cohesion, so the work of adhesion is the latter. The work to part is the interface's, and a margin of under about 0.1 J/m² doesn't settle which would break first.", "notes_on_the_results": {"warnings": ["To fit the cell, the film's area is reduced by over 5%. The metal's surface energy is that strained film's. The comparison with measurements used unstrained ones, so it doesn't test this one.", "The work to part, the contact angle and any cap on the work of adhesion are the strained film's too. A thick film or a drop would shed the strain, and its values would need a less strained cell.", "In every placing that PET-MAD tried, some atom left its layer, so this interface is not abrupt."]}, "run_times": ["search of a film's placings with PET-MAD (159 atoms): 183 s on 16 vCPUs (AMD EPYC).", "r²SCAN+rVV10 relaxation of a slab, 6 runs (42 to 159 atoms): 71 to 745 s each on 16 vCPUs (AMD EPYC, Intel Xeon).", "r²SCAN+rVV10 relaxation of a metal's crystal and slab, 2 runs (2 to 8 atoms): 14 to 65 s each on 16 vCPUs (AMD EPYC, Intel Xeon)."]}